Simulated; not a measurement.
{"fragment": "SiF4", "formula": "SiF4", "face": "Ir(111)", "about": "Part of a network of reactions for the thermal atomic layer deposition of Ir on itself. The slab was cut from the crystal at rev-vdW-DF2's lattice (a = 3.859 Å), and is 11.1 Å thick, with its lowest 67% of atoms held. In rev-vdW-DF2's tests of this slab with Cl, CO and an adatom, a finer k-mesh than the energies' moved an energy of adsorption by up to 0.02 eV (1.0%), a wider cell (where the site was the same) by 0.05 eV (2.3%), and more held layers by 0.06 eV (2.9%), where the percentages are of those energies' mean size.", "method": "Plane-wave PAW DFT. rev-vdW-DF2 made the structures and vibrations, from starts that learned potentials proposed, and r²SCAN+rVV10, optB88-vdW and RPBE are single points on those structures. optB88-vdW is close kin to rev-vdW-DF2, so their agreement shows little, and RPBE has no dispersion, so it binds large fragments too weakly. A star marks what is adsorbed. Each fragment is alone in its cell on a clean face, where a film that grows is crowded and rough. Energies are electronic, with no zero-point energy unless they say so. The slab is Ir96, with its lowest 64 atoms held, in a cell of 1.03 nm² by 30 Å, with a dipole correction. Its k-mesh is 2×2 shifted for structures and 3×3 shifted for energies, which are extrapolated from a Gaussian smearing of 0.2 eV. Each energy had a search for lower electronic states. rev-vdW-DF2's also tested for a magnet, and the other methods have spin only where it found one. Free molecules and solids were relaxed in rev-vdW-DF2 too, in cells and meshes of their own, and each method has one cutoff for them and the slab. Atoms count as bonded within 1.22 times the sum of their covalent radii plus 0.1 Å, and hollows of different stacking aren't told apart. Wavenumbers are with the slab held still, so by the reduced mass the stretch of a bond to one of its atoms is too low, by up to about half where that atom is much the lighter.", "search": "The learned potential PET-MAD relaxed 112 starts, which were made by bringing the free molecule down onto the face, so a form that lies behind a barrier isn't among them. It then tried 96 changes to the lowest. Another learned potential relaxed 144 more starts. DFT relaxed 5 of the proposed structures.", "known_errors": ["Against 9 binding energies of H, O and small molecules on Ru, Rh and Ir, derived from measurements, the mean absolute error was 0.33 eV (29% of the mean size) in rev-vdW-DF2, 0.49 (43%) in r²SCAN+rVV10, 0.33 (29%) in optB88-vdW and 0.29 (25%) in RPBE. In rev-vdW-DF2, all of them were too strong. RPBE's error is mostly that of NH₃ and two alkanes, which it binds too weakly or not at all. In rev-vdW-DF2, 7 differences between them of over 0.2 eV (0.61 on average) were 25% off, and 100% had the right sign. So rev-vdW-DF2 missed our pass mark (0.2 eV and 25%, with differences under 50% off and 85% right in sign). Trends between faces are barely tested. No measured case had a halogen, a precursor or a large ligand, or was on Mo or a compound.", "A random 75 early fragments were searched again, about three times as hard and from another seed. In rev-vdW-DF2 that found a state over 0.1 eV lower (3% of a mean formation energy) in 6 of them, by at most 0.8 eV. The larger ones among them had had about 50 to 65 starts on PET-MAD, where later ones have 112."], "adsorption_energy_eV": {"reaction": "SiF4(g) → SiF4*", "rev-vdW-DF2": -0.22, "r²SCAN+rVV10": -0.34, "optB88-vdW": -0.3, "RPBE": 0.12, "range": "0.46 eV, 188% of their mean size (0.12 eV without RPBE)", "signs": "differ, but only by RPBE's"}, "formation_energy_eV": {"reaction": "4 HF(g) + SiH4(g) → SiF4* + 4 H2(g)", "rev-vdW-DF2": -5.37, "r²SCAN+rVV10": -5.87, "optB88-vdW": -5.66, "RPBE": -4.51, "range": "1.36 eV, 25% of their mean size (0.50 eV without RPBE)", "signs": "agree"}, "desorption": {"about": "Whole, by detailed balance with an ideal gas, assuming that every collision sticks with no barrier, on 15 sites a nm². It may react sooner. The adsorbate's atoms vibrate harmonically on a rigid slab, with imaginary modes and those under 50 cm⁻¹ raised to that, which understates the entropy of what is loosely bound.", "°C": [200, 300, 400], "rev-vdW-DF2_zero_point_change_on_adsorbing_eV": 0.02, "free_energy_of_adsorption_at_10_Pa_eV": {"rev-vdW-DF2": [0.86, 1.07, 1.27], "r²SCAN+rVV10": [0.74, 0.94, 1.15], "optB88-vdW": [0.77, 0.98, 1.19]}, "log10_rate_constant_per_s": {"rev-vdW-DF2": [13.0, 13.2, 13.3], "r²SCAN+rVV10": [11.7, 12.2, 12.4], "optB88-vdW": [12.1, 12.5, 12.7], "range": [1.3, 1.0, 0.9]}, "unbound_at_this_structure_or_too_weakly_bound_for_a_rate_in": ["RPBE"]}, "in_rev-vdW-DF2": {"bonded": "no bond to the slab", "bonds_to_the_slab_Å": "none, and the nearest contact is 3.39 Å", "own_bonds_Å": {"F1–Si2": 1.57, "Si2–F3": 1.57, "Si2–F4": 1.57, "Si2–F5": 1.57}, "bader_charge_e": -0.05, "bader_charges_e": {"F1": -0.83, "Si2": 3.31, "F3": -0.84, "F4": -0.85, "F5": -0.84}, "work_function_eV": {"clean": 5.75, "with_it": 5.69}, "largest_move_of_a_slab_atom_Å": 0.0, "wavenumbers_cm-1": "10 12 20 36 37 38 249 249 358 364 364 751 972 972 983", "structure_Å": "F1 0.00 0.00 5.48; Si2 0.00 0.00 3.90; F3 0.00 1.49 3.39; F4 1.29 -0.74 3.38; F5 -1.29 -0.74 3.39"}, "run_times": ["a search for a fragment's poses with the learned potential PET-MAD (101 atoms): 418 s on 16 vCPUs (AMD EPYC).", "relaxations with a learned potential, and not DFT (101 atoms): 13 s on one shared H100.", "rev-vdW-DF2 relaxation of a slab, 6 runs (96 to 101 atoms): 58 to 572 s each on 16 vCPUs (AMD EPYC, Intel Xeon).", "rev-vdW-DF2 single point on a slab, with a search for lower electronic states, 3 runs (96 to 101 atoms): 37 to 625 s each on 16 vCPUs (AMD EPYC).", "r²SCAN+rVV10 single point on a slab, with a search for lower electronic states, 2 runs (96 to 101 atoms): 276 to 311 s each on 16 vCPUs (AMD EPYC).", "optB88-vdW single point on a slab, with a search for lower electronic states, 2 runs (96 to 101 atoms): 70 to 100 s each on 16 vCPUs (AMD EPYC, Intel Xeon).", "RPBE single point on a slab, with a search for lower electronic states, 2 runs (96 to 101 atoms): 52 to 92 s each on 16 vCPUs (AMD EPYC, Intel Xeon).", "rev-vdW-DF2 force constants of an adsorbate by finite differences in the DFT code (101 atoms): 1,692 s on 16 vCPUs (AMD EPYC)."]}